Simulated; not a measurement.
{"formula": "BaAg2GeSe2S2", "space_group": "Fmm2", "property": "band gap", "method": {"name": "HSE06, without phonons or spin–orbit coupling, but for the values that name the coupling", "program": "dft", "known_error": "In our tests on 80 compounds of Cu or Ag, HSE06 missed the measured gap by 0.35 eV on average, and was usually too narrow."}, "notes": ["Coordinates of k are in the reciprocal axes of the conventional cell."], "structure": {"cell": {"a": 9.748, "b": 9.984, "c": 8.125}, "sites": [["Ag", "8b", 0.25, 0.25, 0], ["Ba", "4a", 0, 0, 0.2325], ["Ge", "4a", 0, 0, 0.7245], ["Se", "8c", 0, 0.1941, 0.8888], ["S", "8d", 0.189, 0, 0.5727]], "relaxed_in": "r²SCAN+rVV10", "starting_structure": "a calculated one from the Open Quantum Materials Database"}, "values": {"band_gap_eV": 1.24, "gap_type": "indirect", "valence_top_at": "zone-boundary point k = (0, 0, 1)", "conduction_bottom_at": "Γ", "least_direct_gap_eV": 1.69, "least_direct_gap_at": "zone-boundary point k = (0, 0, 1)", "band_gap_with_spin_orbit_eV": 1.24}, "ground_state": {"method": "r²SCAN+rVV10", "program": "dft", "energy_above_hull_meV_per_atom": 9, "band_gap_eV": 0.65, "magnetic_order": "none"}, "notes_on_the_results": {"notes": ["Spin–orbit coupling doesn't change the gap in r²SCAN on this structure, and so is taken not to change HSE06's."]}, "run_times": {"this_property": ["HSE06 single point with band energies (8 atoms, 105 k-points, bands at 1 k-point): 12 s on 16 vCPUs (AMD EPYC).", "r²SCAN single point, 2 runs (8 atoms): 10 s (4×4×4 k-mesh) and 24 s (6×6×6 k-mesh) on 4 vCPUs (Intel Xeon).", "r²SCAN single point with band energies (8 atoms, 5×5×5 k-mesh, bands at 130 k-points): 7 s on 16 vCPUs (AMD EPYC).", "r²SCAN single point with band energies (8 atoms, 5×5×5 k-mesh, bands at 23 k-points): 22 s on 4 vCPUs (Intel Xeon).", "r²SCAN+SOC single point with band energies (8 atoms, 72 k-points, with a search for the band edges over many further k-points): 41 s on 16 vCPUs (Intel Xeon).", "Together these used 20 vCPU-minutes.", "Of these, the runs added for a study of the band edges with spin–orbit coupling (methods run: r²SCAN, r²SCAN+SOC) used 17 vCPU-minutes.", "A calculation may also rest on runs that weren't added for it."]}}